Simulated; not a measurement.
{"formula": "Hg2ZnS3", "space_group": "Cmc2_1", "property": "quasiparticle band gap", "method": {"name": "G₀W₀ from r²SCAN, without phonons or spin–orbit coupling, but for the values that name the coupling", "program": "dft", "known_error": "In our tests on 16 semiconductors with heavy atoms, none an oxide, G₀W₀ from r²SCAN missed the measured band gap by 0.2 eV on average without spin–orbit coupling, and by 0.13 with it."}, "notes": ["For the gap with spin–orbit coupling, each band edge is moved as the coupling moves it in r²SCAN.", "The DFT code gives the quasiparticle levels, and our own scripts extrapolate them in plane waves and k-points and interpolate them onto a denser mesh of k-points."], "structure": {"cell": {"a": 12.163, "b": 7.035, "c": 6.626}, "sites": [["Hg", "8b", 0.1621, 0.1712, 0], ["Zn", "4a", 0, 0.3397, 0.4985], ["S", "4a", 0, 0.3579, 0.8524], ["S", "8b", 0.1558, 0.1774, 0.3876]], "relaxed_in": "r²SCAN", "starting_structure": "a calculated one from the Alexandria database"}, "values": {"band_gap_eV": 1.27, "gap_type": "direct", "valence_top_at": "Γ", "conduction_bottom_at": "Γ", "least_direct_gap_eV": 1.27, "numerical_error_eV": 0.07, "quasiparticle_weight_at_valence_top": 0.75, "quasiparticle_weight_at_conduction_bottom": 0.78, "gap_between_the_same_states_in_r²SCAN_eV": 0.64, "gap_between_the_same_states_with_bare_exchange_eV": 6.4, "band_gap_with_spin_orbit_eV": 1.25, "least_direct_gap_with_spin_orbit_eV": 1.25}, "ground_state": {"method": "r²SCAN", "program": "dft", "energy_above_hull_meV_per_atom": 27, "band_gap_eV": 0.64, "band_gap_with_spin_orbit_eV": 0.62, "magnetic_order": "none"}, "notes_on_the_results": {"notes": ["On 150 k-points, with the screening and the empty bands cut off at 100 eV, G₀W₀'s gap is an unconverged 1.13 eV. Extrapolating the mesh, from 64 and 150 points, changes that by +0.04 eV. Extrapolating the basis, by runs with harder PAW files and cutoffs of up to 260 eV on a coarser mesh, and by a remainder that is fitted to higher cutoffs in small cells, changes it by +0.10 eV. The numerical error is about ±0.07 eV, mostly from the basis."]}, "run_times": {"this_property": ["G₀W₀@r²SCAN quasiparticle energies with their ground state, 3 runs (12 atoms): from 23 s (3×3×3 k-mesh, 714 bands, 100 eV screening cutoff) to 2.7 min (6 k-points, 2,777 bands, 260 eV screening cutoff) on 16 vCPUs (AMD EPYC), summing to 3.8 min.", "G₀W₀@r²SCAN quasiparticle energies with their ground state, 2 runs (12 atoms, 714 bands, 100 eV screening cutoff): 49 s (64 k-points) and 3.6 min (150 k-points) on 60 vCPUs (Intel Xeon).", "G₀W₀@r²SCAN quasiparticle energies with their ground state, 2 runs (12 atoms, 6 k-points): 26 s (714 bands, 100 eV screening cutoff) and 47 s (771 bands, 105 eV screening cutoff) on 4 vCPUs (AMD EPYC).", "r²SCAN single point with band energies, 2 runs (12 atoms, 96 k-points): 22 s (bands at 33 k-points) and 26 s (bands at 16 k-points) on 4 vCPUs (AMD EPYC).", "r²SCAN+SOC single point with band energies (12 atoms, 60 k-points, with a search for the band edges over many further k-points): 22 s on 16 vCPUs (AMD EPYC).", "Together these used 5.7 vCPU-hours."]}}